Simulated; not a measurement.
{"formula": "Sr6AuP2N", "space_group": "P2_1/c", "property": "Bader charges", "method": {"name": "r²SCAN+rVV10, with Bader's analysis of the density", "program": "our DFT code", "known_error": "In our tests on over 100 crystals, our DFT code's and VASP's mean charges of an element differed by 0.01 e in the median, and by about 0.3 e at most, in perchlorates, where our DFT code's match a calculation with all the electrons."}, "notes": ["Sites are numbered by element in the order of the structure's list, and are given only where an element's atoms differ by 0.05 e or more.", "A Bader charge is not an oxidation state: in a salt it's usually smaller, and in an alloy it also counts how the atoms share the space.", "Our own script averages the atoms' charges, and gives any maximum of the density on a bond between two like atoms of a non-metal or metalloid to those atoms.", "The values leave out spin–orbit coupling.", "The remaining notes are on the crystal's structure and ground state.", "The ground state's two gaps alone don't show whether spin–orbit coupling has inverted the bands."], "caution": "The crystal's structure or ground state is in some doubt; see the notes after the results.", "structure": {"cell": {"a": 7.219, "b": 7.828, "c": 12.127, "beta": 121.3}, "sites": [["Sr", "4e", 0.1439, 0.168, 0.4386], ["Sr", "4e", 0.2644, 0.7114, 0.4174], ["Sr", "4e", 0.4318, 0.0658, 0.2747], ["Au", "2a", 0, 0, 0], ["P", "4e", 0.1865, 0.0989, 0.7327], ["N", "2d", 0.5, 0, 0.5]], "relaxed_in": "r²SCAN+rVV10", "starting_structure": "a calculated one from the Alexandria database"}, "values": {"mean_charges_e": {"Sr": 1.33, "Au": -1.8, "P": -2.07, "N": -2.03}, "charges_of_unlike_sites_e": {"Sr1": 1.36, "Sr2": 1.33, "Sr3": 1.3}, "mean_basin_volumes_Å3": {"Sr": 22.1, "Au": 48.6, "P": 44.2, "N": 23.1}}, "ground_state": {"method": "r²SCAN+rVV10", "program": "our DFT code", "energy_above_hull_meV_per_atom": 98, "magnetic_order": "none"}, "notes_on_the_results": {"notes": ["The remaining notes are on the crystal's structure and ground state.", "In r²SCAN+rVV10, a gap as narrow as this crystal's is often half the real one, or less."]}, "run_times": {"this_property": ["Our DFT code, r²SCAN+rVV10 single point with Bader charges (20 atoms, 72 k-points): 22 s on 16 vCPUs (Intel Xeon)."]}}